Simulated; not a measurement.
{"formula": "AgZnGaSe3", "space_group": "Cm", "property": "Seebeck coefficient against doping and temperature", "of": {"carriers": "electrons"}, "method": {"name": "Boltzmann equation at a constant relaxation time, on r²SCAN's bands with spin–orbit coupling and without rVV10", "program": "The DFT code and BoltzTraP2 26.3.1", "known_error": "In our tests on 18 doped crystals with gaps under 1 eV in r²SCAN, it missed 76 measured coefficients by 24 μV/K in the median, and nine in ten by under 100."}, "notes": ["BoltzTraP2 interpolated the bands from 481 k-points that symmetry leaves distinct, and misses further points near the edges by about 1 meV.", "Each mass is that of one parabolic band with as many electrons and the same conductivity or Seebeck coefficient. Those are of the electrons alone, and count the undoped crystal's own among them.", "The values without an axis are for grains of all orientations side by side. In so low a symmetry the axes are the conductivity's principal ones, which are found anew at each doping and temperature.", "While one sign of carrier conducts, the coefficient depends on how the relaxation time changes with energy, and not on its length. The second set of values has scattering in proportion to the density of states, which in doped crystals missed measurements by more, nearly always falling short, and sometimes had the wrong sign.", "Doping only moves the Fermi level in the static crystal's bands, which is crude at 10²¹ per cm³. Phonon drag and polarons are left out, and whether the crystal can be so doped or so heated isn't calculated.", "The remaining notes are on the crystal's structure and ground state.", "r²SCAN+rVV10 puts Cu's and Ag's filled d levels too high, so such a compound's gap is typically 0.6 to 1.1 eV too narrow, and can close."], "caution": "Some of these results are doubtful; see the notes after them.", "structure": {"cell": {"a": 13.524, "b": 3.984, "c": 5.9, "beta": 116.03}, "sites": [["Ag", "2a", 0, 0, 0], ["Zn", "2a", 0.3318, 0, 0.345], ["Ga", "2a", 0.6635, 0, 0.6589], ["Se", "2a", 0.1752, 0, 0.9169], ["Se", "2a", 0.4972, 0, 0.2873], ["Se", "2a", 0.8212, 0, 0.5713]], "relaxed_in": "r²SCAN+rVV10", "starting_structure": "a calculated one, made by putting other elements into a structure from the Materials Project or the Crystallography Open Database and relaxing it with the learned potential PET-OMat"}, "values": {"net_doping_per_cm3": [1e+18, 1e+19, 1e+20, 1e+21], "seebeck_coefficient_microvolt_per_K": {"300 K": [-214, -74, -23, null], "600 K": [-305, -136, -47, null], "900 K": [-262, -184, -76, null]}, "seebeck_coefficient_with_scattering_by_density_of_states_microvolt_per_K": {"300 K": [-162, -36, 0, null], "600 K": [-244, -79, -1, null], "900 K": [-257, -117, -5, null]}, "seebeck_coefficient_by_axis_microvolt_per_K": {"best conducting": {"300 K": [-214, -74, -25, null], "600 K": [-303, -136, -53, null], "900 K": [-198, -185, -89, null]}, "second": {"300 K": [-215, -74, -22, null], "600 K": [-307, -137, -46, null], "900 K": [-309, -185, -72, null]}, "third": {"300 K": [-214, -73, -19, null], "600 K": [-305, -133, -38, null], "900 K": [-313, -180, -58, null]}}, "conductivity_over_relaxation_time_1e18_per_ohm_m_s": {"300 K": [0.24, 2.0, 12, null], "600 K": [0.21, 1.9, 12, null], "900 K": [0.32, 1.7, 11, null]}, "conductivity_over_relaxation_time_by_axis_1e18_per_ohm_m_s": {"best conducting": {"300 K": [0.28, 2.4, 15, null], "600 K": [0.25, 2.3, 15, null], "900 K": [0.41, 2.1, 15, null]}, "second": {"300 K": [0.22, 1.9, 12, null], "600 K": [0.2, 1.8, 11, null], "900 K": [0.29, 1.7, 11, null]}, "third": {"300 K": [0.2, 1.7, 9.5, null], "600 K": [0.18, 1.6, 9.2, null], "900 K": [0.26, 1.5, 8.7, null]}}, "undoped_seebeck_coefficient_microvolt_per_K": {"600 K": -319, "900 K": -211}, "undoped_seebeck_coefficient_with_scattering_by_density_of_states_microvolt_per_K": {"600 K": -451, "900 K": -294}, "undoped_seebeck_coefficient_by_axis_microvolt_per_K": {"best conducting": {"600 K": -152, "900 K": -81}, "second": {"600 K": -446, "900 K": -313}, "third": {"600 K": -488, "900 K": -342}}, "undoped_conductivity_over_relaxation_time_1e18_per_ohm_m_s": {"600 K": 0.021, "900 K": 0.22}, "undoped_conductivity_over_relaxation_time_by_axis_1e18_per_ohm_m_s": {"best conducting": {"600 K": 0.029, "900 K": 0.31}, "second": {"600 K": 0.018, "900 K": 0.19}, "third": {"600 K": 0.016, "900 K": 0.16}}, "undoped_carriers_of_each_sign_per_cm3": {"600 K": 8.3e+16, "900 K": 1e+18}, "fermi_level_above_the_conduction_band_bottom_eV": {"300 K": [0.01, 0.14, 0.48, null], "600 K": [-0.05, 0.11, 0.46, null], "900 K": [-0.09, 0.08, 0.44, null]}, "conductivity_mass_in_electron_masses": {"300 K": [0.12, 0.14, 0.23, null], "600 K": [0.13, 0.15, 0.24, null], "900 K": [0.15, 0.16, 0.25, null]}, "seebeck_mass_in_electron_masses": {"300 K": [0.11, 0.12, 0.16, null], "600 K": [0.12, 0.12, 0.17, null], "900 K": [0.12, 0.13, 0.19, null]}, "highest_power_factor_over_relaxation_time_1e10_W_per_m_K2_s": {"300 K": 1.3, "600 K": 3.5, "900 K": 7.0}, "doping_at_that_power_factor_per_cm3": {"300 K": 3e+18, "600 K": 1e+19, "900 K": 1e+20}, "seebeck_coefficient_at_that_power_factor_microvolt_per_K": {"300 K": -131, "600 K": -136, "900 K": -72}, "with_a_coefficient_of_at_least_100_microvolt_per_K": {"highest_power_factor_over_relaxation_time_1e10_W_per_m_K2_s": {"900 K": 6.4}, "doping_at_that_power_factor_per_cm3": {"900 K": 3e+19}, "seebeck_coefficient_at_that_power_factor_microvolt_per_K": {"900 K": -124}}, "gap_of_these_bands_eV": 0.58}, "ground_state": {"method": "r²SCAN+rVV10", "program": "dft", "energy_above_hull_meV_per_atom": 21, "magnetic_order": "none"}, "notes_on_the_results": {"notes": ["The undoped crystal's own electrons and holes change the coefficient by 10 μV/K or more up to 10¹⁸ per cm³ at 900 K, and the second set's often at heavier doping and lower temperature too. Those values hang on the gap, and on giving electrons and holes the same relaxation time. r²SCAN usually makes a gap too narrow. HSE06 gives these bands a gap of 1.14 eV.", "The bands have a gap of 0.58 eV, against a gap of 0.58 eV without spin–orbit coupling.", "Within 0.3 eV of their bottom, the conduction bands have minima at Γ (one valley).", "The undoped values hang on the gap, and the coefficient above all on the assumption that electrons and holes have the same relaxation time. At 600 K they hold only for a perfect crystal, since a real one's defects can outnumber so few carriers. At 300 K the gap is too wide for the sums to give them.", "A null Seebeck coefficient at one doping is where the Fermi level would lie over 0.5 eV beyond the gap, which wasn't calculated.", "The highest power factor is sought among the dopings of 10¹⁷ to 10²¹ per cm³ that give the coefficient the carriers' own sign, and leave the Fermi level within 0.5 eV of the gap. At 900 K it is still rising at one of those limits. At 900 K its coefficient is under 100 μV/K in size, so the carriers' own conduction of heat would leave a poor thermoelectric."]}, "run_times": {"this_property": ["r²SCAN single point, 2 runs (6 atoms): 28 s (64 k-points) and 31 s (315 k-points) on 4 vCPUs (Intel Xeon).", "r²SCAN single point with band energies, 2 runs (6 atoms, 160 k-points): 16 s (bands at 10 k-points) and 19 s (bands at 283 k-points) on 4 vCPUs.", "r²SCAN+SOC single point with band energies, 3 runs (6 atoms, 135 k-points): from 23 s (bands at 88 k-points) to 51 s (bands at 254 k-points) on 16 vCPUs (AMD EPYC), summing to 1.9 min.", "BoltzTraP2, band interpolation and Boltzmann transport (6 atoms, 8 bands, 481 irreducible k-points): 8 s on 4 vCPUs (Intel Xeon).", "BoltzTraP2, band interpolation and search for valleys (6 atoms, 8 bands, 481 irreducible k-points): 6 s on 4 vCPUs (Intel Xeon).", "Together these used 37 vCPU-minutes."]}}